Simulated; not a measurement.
{"step": "Ti(CH3)Cl3* → Ti(CH2)Cl3* + H*", "face": "C54-TiSi₂(111)", "about": "Part of a network of reactions for the thermal atomic layer deposition of TiSi2 on itself. The slab was cut from the crystal at rev-vdW-DF2's lattice (a = 4.805, b = 8.267, c = 8.541 Å), and is 6.9 Å thick, with its lowest 42% of atoms held and Si outermost. In rev-vdW-DF2 it had the lowest surface energy of 26 endings of 9 low-index faces that aren't polar, each in its smallest cell, at chemical potentials midway between those of the film's equilibria with its two neighbouring solids. In rev-vdW-DF2's tests of this slab with Cl, CO and an adatom, a finer k-mesh than the energies' moved an energy of adsorption by up to 0.01 eV (1.1%), a wider cell (where the site was the same) by 0.006 eV (0.5%), and more held layers by 0.04 eV (3.5%), where the percentages are of those energies' mean size. The film is taken to be this form of the crystal, though it may grow in another, or be amorphous.", "method": "Plane-wave PAW DFT in our DFT code. rev-vdW-DF2 made the structures and vibrations, from starts that learned potentials proposed, and r²SCAN+rVV10, optB88-vdW and RPBE are single points on those structures. optB88-vdW is close kin to rev-vdW-DF2, so their agreement shows little, and RPBE has no dispersion, so it binds large fragments too weakly. A star marks what is adsorbed. Each fragment is alone in its cell on a clean face, where a film that grows is crowded and rough. Energies are electronic, with no zero-point energy unless they say so. The slab is Ti24Si48, with its lowest 30 atoms held, in a cell of 1.36 nm² by 25 Å, with a dipole correction. Its k-mesh is 2×2 shifted for structures and 3×3 for energies, which are extrapolated from a Gaussian smearing of 0.2 eV. Each energy had a search for lower electronic states. rev-vdW-DF2's also tested for a magnet, and the other methods have spin only where it found one. Wavenumbers are with the slab held still, so by the reduced mass the stretch of a bond to one of its atoms is too low, by up to about half where that atom is much the lighter. Reactants and products are each at their lowest found, and apart, from runs that aren't among those timed here. For a metal complex that any cycle doses, a whole silane, H2, O2, O3 and N2O, that is only among the forms in which it lands from the gas. Free molecules and solids were relaxed in rev-vdW-DF2 too, in cells and meshes of their own, and each method has one cutoff for them and the slab. Atoms count as bonded within 1.22 times the sum of their covalent radii plus 0.1 Å, and hollows of different stacking aren't told apart.", "search": "The learned potential PET-MAD began 18 scans and 40 guesses with the bonds half made, and refined the lowest, which it also tried at 24 other places. Another learned potential climbed from 32 copies of the lowest tops. DFT tried 4 of the lowest paths, and a lower one may exist. Moves between sites and conformers are taken to be faster than the step. One calculator jumped between all these structures, which is the likely cause of any warning on its trajectory's energy.", "known_errors": ["Against 15 barriers of small molecules on Ru, Rh, Ir and NiAl, derived from measurements (three are those of functionals that match molecular beams, one of them RPBE), the mean absolute error was 0.41 eV (46% of the mean size) in rev-vdW-DF2, 0.50 (55%) in r²SCAN+rVV10, 0.35 (39%) in optB88-vdW and 0.16 (18%) in RPBE. On average rev-vdW-DF2 put the 7 from the gas 0.56 eV (77%) too low, the 5 splittings on the surface 0.29 eV (31%) too low and the 3 recombinations 0.28 eV (22%) too high. In rev-vdW-DF2, 29 differences between them of over 0.2 eV (0.87 on average) were 58% off, and 86% had the right sign. So rev-vdW-DF2 missed our pass mark (0.2 eV and 25%, with differences under 50% off and 85% right in sign). RPBE met it. Trends between faces are barely tested. No measured case had a halogen, a precursor or a large ligand, or was on Mo or a silicide.", "In all 26 whole reactions that were checked against tabulated enthalpies (of metal halides, carbonyls and RuO₄), all four methods put the way from the gaseous precursor to the film too far uphill, by a mean 1.6 to 1.9 eV a molecule (47% to 57% of the mean size). Their spread doesn't show this error, and how it's shared among the steps is unknown.", "A random 162 steps were searched again on PET-MAD alone, about three times as hard and from another seed. In rev-vdW-DF2 its top was over 0.1 eV lower (about 14% of a typical barrier) in 24, and that much higher in 11. Only 10 of the lower ones were converged saddles that lead to the products, and those were at most 0.5 eV lower.", "As a test of the program alone, VASP made r²SCAN+rVV10 single points on the same structures for 1099 steps of smaller fragments without spin. Its barriers differed from our DFT code's by a mean 0.004 eV (0.6% of their mean size), and by at most 0.03."], "outcome": "The top is a saddle that was converged on DFT's forces, with a negative curvature along its mode. DFT relaxations from its two sides gave the structures before and after it. Those could stop at 0.05 eV/Å, so either may be a shelf and no true minimum.", "top_above_the_reactants_eV": {"rev-vdW-DF2": 0.97, "r²SCAN+rVV10": 0.96, "optB88-vdW": 1.08, "RPBE": 1.23, "range": "0.27 eV, 25% of their mean size (0.12 eV without RPBE)"}, "top_above_the_free_molecule_eV": {"rev-vdW-DF2": -0.13, "r²SCAN+rVV10": -0.12, "optB88-vdW": -0.06, "RPBE": 1.32, "range": "1.45 eV, 356% of their mean size (0.07 eV without RPBE)", "signs": "differ, but only by RPBE's"}, "reaction_energy_eV": {"rev-vdW-DF2": 0.13, "r²SCAN+rVV10": 0.08, "optB88-vdW": 0.15, "RPBE": 0.35, "range": "0.27 eV, 152% of their mean size (0.07 eV without RPBE)", "signs": "agree"}, "rates": {"about": "By transition-state theory, at kT/h over the highest in free energy of the top and the two sides, with no tunnelling, diffusion or count of equivalent paths. Where two fragments meet, a constant is per site, and is to be multiplied by both coverages. The adsorbate's atoms vibrate harmonically on a rigid slab, with imaginary modes and those under 50 cm⁻¹ raised to that, which understates the entropy of what is loosely bound.", "°C": [200, 300, 400], "forward": {"rev-vdW-DF2_zero_point_change_to_the_top_eV": -0.15, "rev-vdW-DF2_prefactor_over_the_top_at_300_°C_per_s": "4.5e+12", "log10_rate_constant_per_s": {"rev-vdW-DF2": [3.8, 5.4, 6.5], "r²SCAN+rVV10": [4.0, 5.5, 6.6], "optB88-vdW": [2.7, 4.4, 5.7], "RPBE": [1.1, 3.1, 4.6], "range": [2.9, 2.4, 2.0], "range_without_RPBE": [1.3, 1.1, 0.9]}}, "backward": {"rev-vdW-DF2_zero_point_change_to_the_top_eV": -0.03, "rev-vdW-DF2_prefactor_over_the_top_at_300_°C_per_s": "6.0e+12", "log10_rate_constant_per_s": {"rev-vdW-DF2": [4.1, 5.6, 6.7], "r²SCAN+rVV10": [3.8, 5.4, 6.5], "optB88-vdW": [3.2, 4.9, 6.1], "RPBE": [3.7, 5.3, 6.5], "range": [0.9, 0.7, 0.6], "range_without_RPBE": [0.9, 0.7, 0.6]}}, "from_the_gas": {"about": "Of an ideal gas that is trapped at every collision, and then either leaves or takes this step, on 15 sites a nm².", "collisions_per_site_and_s_at_10_Pa": [6200.0, 5600.0, 5200.0], "log10_chance_per_collision": {"rev-vdW-DF2": [-3.3, -3.5, -3.7], "r²SCAN+rVV10": [-3.3, -3.6, -3.7], "optB88-vdW": [-4.0, -4.1, -4.2], "RPBE": [-18.7, -16.3, -14.5], "range": [15.4, 12.8, 10.8], "range_without_RPBE": [0.7, 0.6, 0.5]}}}, "in_rev-vdW-DF2": {"apart": {"Ti(CH3)Cl3*": "Ti to 3 Si and 1 Ti; C to 1 Si; Cl to 1 Si", "Ti(CH2)Cl3*": "Ti to 2 Si and 1 Ti; C to 1 Si and 1 Ti", "H*": "H to 1 Si and 1 Ti"}, "along_the_path": {"before": {"eV_against_the_top_on_the_structures_mesh": -0.43, "parting_C2–H3_Å": 1.13, "bonded": "Ti to 2 Si and 1 Ti; C to 1 Si; H to 1 Ti; Cl to 1 Ti"}, "top": {"eV_against_the_top_on_the_structures_mesh": 0.0, "parting_C2–H3_Å": 1.56, "bonded": "Ti to 2 Si and 1 Ti; C to 1 Si and 1 Ti; H to 1 Si and 1 Ti; Cl to 1 Ti"}, "after": {"eV_against_the_top_on_the_structures_mesh": -0.65, "parting_C2–H3_Å": 3.0, "bonded": "Ti to 2 Si and 1 Ti; C to 1 Si and 1 Ti; H to 1 Si and 1 Ti; Cl to 1 Ti"}}, "at_the_top": {"bonds_to_the_slab_Å": {"Ti1–Si(s)": [2.66, 2.84], "Ti1–Ti(s)": [3.16], "C2–Si(s)": [1.93], "C2–Ti(s)": [2.48], "H3–Si(s)": [1.84], "H3–Ti(s)": [1.87], "Cl8–Ti(s)": [2.66]}, "own_bonds_Å": {"Ti1–C2": 2.29, "C2–H4": 1.11, "C2–H5": 1.09, "Ti1–Cl6": 2.26, "Ti1–Cl7": 2.22, "Ti1–Cl8": 2.31}, "bader_charge_e": -1.11, "bader_charges_e": {"Ti1": 1.7, "C2": -1.01, "H3": -0.17, "H4": 0.04, "H5": 0.06, "Cl6": -0.57, "Cl7": -0.54, "Cl8": -0.61}, "work_function_eV": {"clean": 4.68, "with_it": 5.02}, "d_band_centre_of_the_bonded_atoms_when_clean_eV": 1.13, "largest_move_of_a_slab_atom_Å": 0.21, "wavenumbers_cm-1": "1034i 38 52 64 71 79 114 123 153 191 270 327 362 390 422 514 618 700 865 1020 1306 1464 2826 3028", "structure_Å": "Ti1 0.00 0.00 1.93; C2 -1.32 1.68 1.11; H3 -2.83 1.76 0.75; H4 -1.84 1.15 1.94; H5 -0.86 2.59 1.51; Cl6 -1.71 -1.18 2.81; Cl7 1.03 1.24 3.45; Cl8 1.41 -1.81 1.65; Ti(s) 0.65 -1.35 -0.86; Si(s) -0.59 0.91 -0.51; Si(s) 1.81 0.99 -0.03; Ti(s) -2.47 2.48 -0.93; Si(s) -4.17 0.78 -0.05"}}, "run_times": ["a search for a fragment's poses with the learned potential PET-MAD (80 atoms): 758 s on 16 vCPUs (AMD EPYC).", "a search for a step's saddles with the learned potential PET-MAD (80 atoms): 1,751 s on 16 vCPUs (AMD EPYC).", "rev-vdW-DF2 search for a saddle and its ends in our DFT code, with the learned potential PET-MAD choosing the steps, 2 runs (80 atoms): 361 to 942 s each on 16 vCPUs (AMD EPYC).", "rev-vdW-DF2 relaxation of a slab in our DFT code (72 atoms): 25 s on 16 vCPUs (AMD EPYC).", "rev-vdW-DF2 single point on a slab in our DFT code, with a search for lower electronic states, 3 runs (72 to 80 atoms): 14 to 272 s each on 16 vCPUs (AMD EPYC).", "r²SCAN+rVV10 single point on a slab in our DFT code, with a search for lower electronic states, 2 runs (72 to 80 atoms): 85 to 172 s each on 16 vCPUs (AMD EPYC).", "optB88-vdW single point on a slab in our DFT code, with a search for lower electronic states, 2 runs (72 to 80 atoms): 27 to 78 s each on 16 vCPUs (AMD EPYC).", "RPBE single point on a slab in our DFT code, with a search for lower electronic states, 2 runs (72 to 80 atoms): 19 to 46 s each on 16 vCPUs (AMD EPYC).", "searches for saddles and their ends with a learned potential, and not DFT (80 atoms): 16 s on one shared H100.", "rev-vdW-DF2 force constants of an adsorbate by finite differences in our DFT code, 2 runs (80 atoms): 306 to 476 s each on 16 vCPUs (AMD EPYC)."]}